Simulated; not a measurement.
{"formula": "Li4FeO4", "space_group": "P-1", "property": "relaxed structure and formation energy", "method": {"name": "r²SCAN+U (U = 2.5 eV on Fe)", "program": "dft", "known_error": "On oxides and halides with a U in our tests, it missed measured formation enthalpies by 0.03 eV per atom and volumes by 1% on average. Its competing phases and elements may have used any of our builds. Put on one zero, their energies agreed within 0.13 meV per atom in nine of ten, but about one magnetic run in fifty ended in another state."}, "notes": ["A learned potential took the relaxation's first steps, and DFT finished it. No distortion of lower symmetry was looked for, except any that an order of spins or orbitals brings, so the crystal may be unstable against one.", "The hull is built from a list of measured and predicted phases of these elements, in the same method. Most of those were relaxed by a learned potential and then loosely by DFT, which in a few left the potential's cell as it was.", "The energies of the metals with a U, and of O₂, F₂ and Cl₂, each have a shift that is fitted to measured formation enthalpies.", "A label such as Li1 counts that element's sites, in the structure's order.", "The formation energy is relative to bcc Li, Fe's fitted energy and O₂'s fitted energy.", "Its gap is called direct or indirect in the zone of the magnetic cell, which is twice as large as the crystal's primitive cell and folds its bands.", "In our tests on oxides, the gap in r²SCAN with a U missed measured ones by 0.5 eV on average, and was about as often too wide as too narrow.", "r²SCAN+U can choose the wrong magnetic order, or give one to a crystal that really has none."], "caution": "Some of these results are doubtful; see the notes after them.", "values": {"formation_energy_eV_per_atom": -1.86, "energy_above_hull_meV_per_atom": 64, "band_gap_eV": 0.56, "gap_is_direct": false, "least_direct_gap_eV": 0.64, "density_g_per_cm3": 2.79, "volume_Å3_per_atom": 9.76, "magnetic_order": "antiferromagnetic", "kind_of_order_is_decided_in_this_method": true, "net_moment_μB_per_formula_unit": 0.0, "dimensions_of_bonding": 3, "is_polar": false, "nearest_neighbours_Å": {"Fe–O": 1.77, "Li–O": 1.93}, "neighbours": {"Li1 and Li4": "4 O at 1.93 to 2.01 Å [LiO₄, with angles of 86 to 150°]", "Li2": "5 O at 1.95 to 2.33 Å [LiO₅ square pyramid]", "Li3": "4 O (1 at 2.01 and 3 at 2.02 Å) [LiO₄, with angles of 89 to 125°]", "Fe": "4 O (1 at 1.77, 1 at 1.79 and 2 at 1.82 Å) [FeO₄, with angles of 97 to 131°]", "O1": "1 Fe at 1.82 Å and 5 Li (4 at 1.96 to 2.02 and 1 at 2.33 Å)", "O2": "1 Fe at 1.79 Å and 4 Li at 1.93 to 1.99 Å", "O3": "1 Fe at 1.77 Å and 3 Li (1 at 1.94, 1 at 2.01 and 1 at 2.02 Å)", "O4": "1 Fe at 1.82 Å and 5 Li at 1.97 to 2.10 Å"}, "shortest_distances_of_other_pairs_Å": {"Li–Li": 2.45, "Li–Fe": 2.63}, "lowest_mixture_of_other_formulas": [{"formula": "Li5FeO4", "space_group": "Pbca", "share_of_atoms": 0.556, "formation_energy_eV_per_atom": -2.015, "structure_is_from": "the Materials Project"}, {"formula": "Li3FeO4", "space_group": "P2/c", "share_of_atoms": 0.444, "formation_energy_eV_per_atom": -1.812, "structure_is_by_analogy": true}], "energy_above_that_mixture_meV_per_atom": 64}, "structure": {"cell": {"a": 5.035, "b": 5.299, "c": 7.683, "alpha": 70.61, "beta": 77.6, "gamma": 65.78}, "sites": [["Li", "2i", 0.1902, 0.3301, 0.2917], ["Li", "2i", 0.2484, 0.5604, 0.9327], ["Li", "2i", 0.2517, 0.7386, 0.4991], ["Li", "2i", 0.2548, 0.0283, 0.0785], ["Fe", "2i", 0.239, 0.1036, 0.7243], ["O", "2i", 0.0043, 0.9395, 0.6925], ["O", "2i", 0.071, 0.3388, 0.8707], ["O", "2i", 0.3234, 0.3303, 0.5099], ["O", "2i", 0.4736, 0.8073, 0.8912]], "relaxed_in": "r²SCAN+U (U = 2.5 eV on Fe)", "before_relaxation": {"source": "a calculated one from the Alexandria database", "space_group": "P-1", "cell": {"a": 5.131, "b": 5.364, "c": 7.815, "alpha": 70.64, "beta": 78.34, "gamma": 66.15}, "sites": [["Li", "2i", 0.1939, 0.3284, 0.2926], ["Li", "2i", 0.2469, 0.5617, 0.9314], ["Li", "2i", 0.2514, 0.7395, 0.4992], ["Li", "2i", 0.2541, 0.0247, 0.0788], ["Fe", "2i", 0.2364, 0.105, 0.7245], ["O", "2i", 0.0032, 0.9392, 0.6931], ["O", "2i", 0.0643, 0.3374, 0.872], ["O", "2i", 0.3254, 0.3317, 0.5116], ["O", "2i", 0.4768, 0.8082, 0.8894]]}}, "notes_on_the_results": {"notes": ["Through its 4 to 5 O, each Li shares edges with 2 to 6 Li and 0 to 1 Fe, and corners with 6 to 8 Li (Li–O–Li 78 to 173°) and 2 to 4 Fe. Through its 4 O, Fe shares edges with 2 Li, and corners with 13 Li.", "Another structure of this formula, one from the Materials Project in space group P-1 too but with its atoms arranged differently, lies 16 meV per atom above the crystal.", "Occupations of the d shells' natural orbitals, out of 1 for each spin, with U = 2.5 eV on Fe: Fe, majority 1.00, 0.99 × 3, 0.69 and minority 0.35, 0.28, 0.27, 0.19, 0.17.", "The electrons with a U may settle in several states, and this is the lowest that a search found in this cell."]}, "run_times": {"relaxation_and_ground_state": ["The learned potential PET-OMat, first guess at the structure, which DFT may not use (18 atoms): 11 s on 4 vCPUs (Intel Xeon).", "r²SCAN+U single point, 31 runs: from 4 s (18 atoms, 60 k-points, spin-polarised) to 70 s (36 atoms, 128 k-points, spin-polarised) on 16 vCPUs, summing to 8.3 min.", "r²SCAN+U single point (18 atoms, 75 k-points, light settings): 12 s on 4 vCPUs (Intel Xeon).", "r²SCAN+U search for the lowest filling of the orbitals (18 atoms, 18 k-points, spin-polarised, light settings): 16 s on 4 vCPUs (Intel Xeon).", "r²SCAN+U search for the lowest filling of the orbitals (36 atoms, 12 k-points, spin-polarised, light settings): 11 s on 16 vCPUs (Intel Xeon).", "r²SCAN+U relaxation, 3 runs (18 atoms, 120 k-points): from 10 s (2 steps) to 30 s (spin-polarised, 7 steps) on 16 vCPUs (Intel Xeon), summing to 64 s.", "r²SCAN+U single point with band energies, 3 runs (36 atoms, 128 k-points, spin-polarised): from 45 s (bands at 224 k-points) to 70 s (bands at 30 k-points) on 16 vCPUs, summing to 3.1 min.", "Together these used 3.4 vCPU-hours."]}}